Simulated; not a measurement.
{"formula": "Ag2BeSnS4", "space_group": "I-4", "property": "point defect", "of": {"defect": "S vacancy"}, "method": {"name": "HSE06 supercell at one k-point, with the atoms held where r²SCAN left them after a search in PBEsol, and corrected for its size", "program": "VASP 6.6.1, with our DFT code for the band gap and the permittivities, and pydefect 0.10.1 for the correction", "known_error": "Seven anion vacancies' levels were 0.5 eV from measured ones on average."}, "notes": ["Charges from +2 to 0 were calculated, in a supercell of 48 atoms whose images lie 10.4 Å apart. There, at one mean-value k-point, away from Γ, VASP relaxed seven defect structures with PBEsol, and then, with r²SCAN, the best at each charge that the defect held. A relaxation stops, often at its first step in the second functional, once it is predicted to gain under 4 meV more in the first or 8 meV in the second, and that gain is counted. One that runs out of steps may have up to 50 meV left. The size correction (after Kumagai and Oba) uses a static permittivity of 9.5 to 9.7 by axis.", "VASP then ran HSE06 on three of the defect's structures and on the perfect cell, with the atoms held. Those are the states that were stable in r²SCAN or might become so, and the hybrid hasn't tested any other charge. The valence-band top is the perfect cell's highest level, moved by r²SCAN's step from its k-point to the true top, and the gap of 2.1 eV is HSE06's by our DFT code. These values leave out spin–orbit coupling, which hardly changes the ground state's gap.", "The remaining notes are on the crystal's structure and ground state.", "r²SCAN puts Cu's and Ag's filled d levels too high, so such a compound's gap is typically 0.6 to 1.1 eV too narrow, and can close."], "caution": "Some of these results are doubtful; see the notes after them.", "values": {"host_band_gap_eV": 2.08, "stable_charges": null, "transition_levels": [{"charges": "+2/0", "above_valence_band_eV": 0.42, "below_conduction_band_eV": 1.65}]}, "structure": {"cell": {"a": 5.734, "c": 10.32}, "sites": [["Ag", "2a", 0, 0, 0], ["Ag", "2c", 0, 0.5, 0.25], ["Be", "2b", 0, 0, 0.5], ["Sn", "2d", 0, 0.5, 0.75], ["S", "8g", 0.2079, 0.2273, 0.6133]], "relaxed_in": "r²SCAN", "starting_structure": "a calculated one from the Alexandria database"}, "ground_state": {"method": "r²SCAN", "program": "our DFT code", "energy_above_hull_meV_per_atom": 2, "magnetic_order": "none"}, "notes_on_the_results": {"notes": ["The study in r²SCAN has these doubts. A separate search, for the crystal's doping limits, found this defect lower, with a formation energy at the valence-band top of 5.29 eV at a charge of −2. So which charges are stable isn't settled, nor is any level or energy that this undercuts. The hybrid ran only on its structures, so a level beside a charge of −2 isn't settled here either.", "As the Fermi level rises through the gap, the defect's charge seems to go from +2 to 0. (+2/0) lies 0.42 eV above the valence-band top and 1.65 eV below the conduction-band bottom. It takes more than one electron at once (negative U), and there the charge +1 lies 0.46 eV higher. No negative state was found to be stable in the gap.", "Counting from the valence-band top, the study from r²SCAN's energies, in the same gap, has (+2/0) at 0.38 eV.", "At a charge of +2, its nearest Be (at first 2.12 Å away) moves about 0.65 Å outwards, its nearest Sn (at first 2.42 Å away) moves about 0.95 Å outwards, and its 2 nearest Ag (at first 2.56 Å away) move about 0.6 Å outwards. At a charge of 0, its nearest Be (at first 2.12 Å away) moves about 0.6 Å outwards, its nearest Sn (at first 2.42 Å away) moves about 0.55 Å inwards, and its 2 nearest Ag (at first 2.56 Å away) move about 0.35 Å outwards.", "No run was made at a negative charge, since the search stops where PBEsol shows no level of the defect's own for more electrons, so such a state isn't ruled out."]}, "run_times": {"this_property": ["Our DFT code, r²SCAN single point (8 atoms, 4×4×4 k-mesh): 7 s on 4 vCPUs (AMD EPYC).", "Our DFT code, HSE06 single point with band energies (8 atoms, 5×5×5 k-mesh, bands at 3 k-points): 65 s on 16 vCPUs (AMD EPYC).", "Our DFT code, r²SCAN single point with band energies (8 atoms, 5×5×5 k-mesh, bands at 4 k-points): 8 s on 4 vCPUs (AMD EPYC).", "Our DFT code, r²SCAN DFPT Γ-point phonons, permittivity and Born charges with their ground state (8 atoms, 128 k-points, further k-points of its own for the field's response): 47 s on 16 vCPUs (AMD EPYC).", "pydefect, finite-size charge corrections, 8 runs: 2 to 3 s each on 4 vCPUs (AMD EPYC), summing to 18 s.", "Its runs, timed or not, include those on the perfect crystal, and the semilocal search for the defect's structures."]}}